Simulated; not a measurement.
{"formula": "Cs4ScPu3S8", "space_group": "R-3m", "property": "magnetic ground state among collinear orders", "method": {"name": "r²SCAN+rVV10", "program": "dft", "known_error": "On compounds of Ce, Yb and the actinides in our tests, it told rightly whether a magnet has a net moment or is an antiferromagnet in 29 of 41, and gave moments to 30 of 43 that have no magnetic order."}, "notes": ["The moments are spins alone, and a site's is that within a sphere whose radius is about 0.4 of its atom's shortest bond.", "A label such as S1 counts that element's sites, in the structure's order.", "The values with spin–orbit coupling rest on a further run, with no atom moved and the spins started along c. All the others leave it out. A small change in an actinide's spin doesn't show that the coupling matters little.", "A partly filled 5f shell has several states in r²SCAN, and a calculation can end in one that is up to 0.1 eV per atom above the lowest, with another gap and another ranking of the magnetic orders.", "The moments on plutonium are the spins alone, without the orbital moment, which opposes the spin and is usually as large or larger. The real moments on plutonium, and their order, may be quite different, or they may vanish. With five 5f electrons plutonium's real moment is about 1 μB at most, and with six it is zero, so a larger spin here doesn't mean a larger real moment.", "r²SCAN puts the filled 5f levels of plutonium too high and the empty ones too low, so the real gap may be much wider than r²SCAN's.", "With spin–orbit coupling a gap in r²SCAN+rVV10 is usually too narrow, so it needn't be nearer the real one than the gap without."], "caution": "Some of these results are doubtful; see the notes after them.", "structure": {"cell": {"a": 8.183, "c": 23.955}, "sites": [["Cs", "3a", 0, 0, 0], ["Cs", "9e", 0.5, 0, 0], ["Sc", "3b", 0, 0, 0.5], ["Pu", "9d", 0.5, 0, 0.5], ["S", "6c", 0, 0, 0.229], ["S", "18h", 0.1587, 0.8413, 0.5598]], "relaxed_in": "r²SCAN+rVV10", "starting_structure": "a calculated one from the Alexandria database"}, "values": {"magnetic_order": "ferromagnetic", "kind_of_order_is_decided_in_this_method": false, "net_moment_μB_per_formula_unit": 15.0, "magnetisation_T": 0.38, "site_moments_μB": {"Sc": 0.03, "Pu": 4.73, "S1": -0.07, "S2": -0.05}, "with_spin_orbit": {"sizes_of_spin_moments_μB": {"Pu": 4.54}, "net_spin_moment_μB_per_formula_unit": 14.54}, "without_it_on_the_same_k_points": {"sizes_of_spin_moments_μB": {"Pu": 4.73}, "net_spin_moment_μB_per_formula_unit": 15.0}, "list_of_orders": [{"order": "parallel spins", "energy_meV_per_magnetic_atom": 0}, {"order": "spins opposed in none of the Pu–Pu pairs at 4.09 Å and all at 8.33 Å", "energy_meV_per_magnetic_atom": 0.1}, {"order": "spins opposed in 1/3 of the Pu–Pu pairs at 4.09 Å and 5/6 at 8.33 Å", "energy_meV_per_magnetic_atom": 13.8}, {"order": "spins opposed in 1/3 of the Pu–Pu pairs at 4.09 Å and 2/3 at 8.33 Å", "energy_meV_per_magnetic_atom": 13.9}]}, "ground_state": {"method": "r²SCAN+rVV10", "program": "dft", "energy_above_hull_meV_per_atom": 9}, "notes_on_the_results": {"notes": ["By their coarse meshes of k-points, the list's energies can be several meV off.", "The magnetic order is undecided, since the lowest states are too close to rank with confidence. One of them has opposed spins and no net moment, and the values are for another.", "This is the lowest state found from six collinear starts. The list's distances and energies, per Pu, are from rougher runs with fewer k-points, on the structure relaxed from parallel spins. With the full k-points, and relaxed only where that promised a gain, the best other state lies 0.1 meV per Pu higher. The list leaves out further states, from +24 up."]}}